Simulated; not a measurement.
{"formula": "RuSbP", "space_group": "P2_1/c", "property": "orbital make-up of the electronic states", "method": {"name": "r²SCAN, with Löwdin's projections of the states", "program": "our DFT code", "known_error": "In our tests on 61 crystals, our DFT code and VASP agreed within 0.05 eV on a centre and 1 point on a share nine times in ten, but another choice of orbitals often changes a share by 10 to 60% of itself, and typically moves a centre by 0.1 eV, or by 0.3 for an early metal's d and 0.7 for a metal's p."}, "notes": ["Our DFT code projects the states on free atoms' orbitals, made orthogonal by Löwdin's method, and our own script averages over energy, so counts and shares are approximate.", "A shell's centre is the mean energy of the middle 80% of its filled states, over all its element's atoms, and its marks are the means around their 10% and 90% points. Its count includes its share of the bonds, so a formally empty shell has one too.", "Energies are from the Fermi level, and states are counted down to −12 eV, or −17 for Sb 5s, Sb 5p and P 3p. A shell may have gaps between its marks, so its centre is a mean and needn't be a level. Weight in a distant band can pull a mark far out, and the centre too.", "Densities of states are of both spins, and are converged to about 5%, except beside narrow peaks and in dips. Those at the Fermi level are averaged over about 0.1 eV, so beside a steep edge they take in its tail.", "The rest of the states lies in shells that aren't named, such as most elements' outer s, or in no orbital, as between the atoms. Most metals' empty p shells aren't projected on, so their neighbours' counts and shares take in part of that weight.", "These states are calculated without spin–orbit coupling, which would split Sb 5p."], "values": {"filled_shells": {"Ru 4d": {"electrons_per_atom": 7.5, "centre_eV": -2.52, "lower_mark_eV": -5.6, "upper_mark_eV": -0.7}, "Sb 5s": {"electrons_per_atom": 1.7, "centre_eV": -8.97, "lower_mark_eV": -11.6, "upper_mark_eV": -3.9}, "Sb 5p": {"electrons_per_atom": 3.1, "centre_eV": -3.02, "lower_mark_eV": -7.3, "upper_mark_eV": -0.6}, "P 3p": {"electrons_per_atom": 3.4, "centre_eV": -3.67, "lower_mark_eV": -6.4, "upper_mark_eV": -0.9}}, "states_at_the_fermi_level_per_eV_per_atom": 0.52, "mean_states_per_eV_per_atom_in_ranges_from_the_fermi_level": {"−1.5 to 0 eV": 0.85, "−0.3 to 0 eV": 0.62, "0 to 0.3 eV": 0.57, "0 to 1.5 eV": 0.22}, "shares_at_the_fermi_level_percent": {"Ru 4d": 44, "Sb 5p": 29, "P 3p": 20, "Sb 5s": 1, "the rest": 6}, "states_at_the_fermi_level_per_eV_per_atom_of_its_element": {"Ru 4d": 0.68, "Sb 5s": 0.019, "Sb 5p": 0.44, "P 3p": 0.32}}, "structure": {"cell": {"a": 6.164, "b": 6.219, "c": 6.204, "beta": 109.62}, "sites": [["Ru", "4e", 0.1991, 0.0179, 0.1938], ["Sb", "4e", 0.3528, 0.6186, 0.1393], ["P", "4e", 0.1446, 0.1489, 0.8339]], "relaxed_in": "r²SCAN", "starting_structure": "a calculated one from the Alexandria database"}, "ground_state": {"method": "r²SCAN", "program": "our DFT code", "energy_above_hull_meV_per_atom": 102, "magnetic_order": "none"}, "notes_on_the_results": {"notes": ["Within 1.5 eV of the Fermi level the density of states, per eV and atom and averaged over about 0.1 eV, is highest (1.06) at the lower end of that range. Unaveraged, it is under 0.002, as in a gap or a very light band, from about +1.13 to +1.68 eV."]}, "run_times": {"this_property": ["Our DFT code, r²SCAN single point with density of states (12 atoms, 6×6×6 k-mesh, 1,452-point k-mesh for the density of states): 75 s on 16 vCPUs (Intel Xeon)."]}}